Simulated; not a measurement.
{"formula": "CaAgF3", "space_group": "Pnma", "property": "orbital make-up of the electronic states", "method": {"name": "r²SCAN, with Löwdin's projections of the states", "program": "our DFT code", "known_error": "In our tests on 61 crystals, our DFT code and VASP agreed within 0.05 eV on a centre and 1 point on a share nine times in ten, but another choice of orbitals often changes a share by 10 to 60% of itself, and typically moves a centre by 0.1 eV, or by 0.3 for an early metal's d and 0.7 for a metal's p."}, "notes": ["Our DFT code projects the states on free atoms' orbitals, made orthogonal by Löwdin's method, and our own script averages over energy, so counts and shares are approximate.", "A shell's centre is the mean energy of the middle 80% of its filled states, over all its element's atoms, and its marks are the means around their 10% and 90% points. Its count includes its share of the bonds, so a formally empty shell has one too.", "What a shell has below the lowest energy that is counted, as in the 2s bands of N, O and F, is left out, so its count can be short.", "Energies are from the valence-band top, and states are counted down to −12 eV. A shell may have gaps between its marks, so its centre is a mean and needn't be a level. Weight in a distant band can pull a mark far out, and the centre too.", "The shares of the highest filled and the lowest empty state are means over any states that are degenerate with them. Those within 0.3 eV can differ, since a flatter band nearby can outweigh that state.", "The empty d shell of Ca is projected on for the shares, and not for the counts.", "The d shell of Ca is wide enough to take in part of the neighbours' states, so its weight in the filled states can be too high.", "The remaining notes are on the crystal's structure and ground state.", "r²SCAN puts Cu's and Ag's filled d levels too high, so such a compound's gap is typically 1 to 2 eV too narrow, and can close."], "caution": "Some of these results are doubtful; see the notes after them.", "structure": {"cell": {"a": 6.073, "b": 8.446, "c": 5.868}, "sites": [["Ag", "4c", 0.0586, 0.25, 0.4802], ["Ca", "4a", 0, 0, 0], ["F", "4c", 0.437, 0.25, 0.6233], ["F", "8d", 0.1949, 0.5675, 0.6907]], "relaxed_in": "r²SCAN", "starting_structure": "a calculated one from the Alexandria database"}, "values": {"filled_shells": {"Ag 4d": {"electrons_per_atom": 10.0, "centre_eV": -0.72, "lower_mark_eV": -2.5, "upper_mark_eV": -0.2}, "F 2p": {"electrons_per_atom": 5.8, "centre_eV": -3.36, "lower_mark_eV": -4.1, "upper_mark_eV": -2.1}}, "shares_within_0.3_eV_of_the_valence_band_top_percent": {"Ag 4d": 79, "F 2p": 20, "the rest": 1}, "shares_within_0.3_eV_of_the_conduction_band_bottom_percent": {"F 2p": 4, "Ag 4d": 1, "the rest": 95}, "shares_of_the_highest_filled_state_percent": {"Ag 4d": 76, "F 2p": 23, "the rest": 1}, "shares_of_the_lowest_empty_state_percent": {"F 2p": 2, "Ag 4d": 1, "the rest": 97}}, "ground_state": {"method": "r²SCAN", "program": "our DFT code", "energy_above_hull_meV_per_atom": 69, "magnetic_order": "none"}, "notes_on_the_results": {"notes": ["The rest of the states lies in shells that aren't named, such as most elements' outer s, or in no orbital, as between the atoms. At the conduction-band bottom it is so large that the named shells are a poor description. Most metals' empty p shells aren't projected on, so their neighbours' counts and shares take in part of that weight.", "The remaining notes are on the crystal's structure and ground state.", "Only estimates put some other structures of this formula higher, so one may still be lower. They rest partly on a stored DFT result in our DFT code's r²SCAN+rVV10, shifted by a fit to the scale of our DFT code's r²SCAN, and partly on a structure that a learned potential relaxed, and DFT didn't."]}, "run_times": {"this_property": ["Our DFT code, r²SCAN single point with density of states, 2 runs (20 atoms, 60 k-points, 630-point k-mesh for the density of states): 26 to 30 s each on 16 vCPUs (AMD EPYC).", "Of these, the runs added for the analysis of the shells (methods run: r²SCAN) used 6.9 vCPU-minutes.", "Of these, the runs added for the analysis of the band edges (methods run: r²SCAN) used 8.0 vCPU-minutes.", "A calculation may also rest on runs that weren't added for it."]}}